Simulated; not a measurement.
{"formula": "Ag7RhF12", "space_group": "R-3", "property": "band gap", "method": {"name": "HSE06, without phonons or spin–orbit coupling", "program": "dft", "known_error": "In our tests HSE06 and r²SCAN disagreed on which magnets are half-metals, as on Co₂MnSi and Co₂FeSi, and we have no test of one spin's gap against measurement."}, "notes": ["HSE06 exaggerates a metal's splitting of the spins, and can make a half-metal of one that really has no such gap, or no moments.", "The calculation keeps the crystal's symmetry, so it could miss a gap that needs orbitals or charges to order, or atoms to pair.", "Spin–orbit coupling, which is left out, can open a gap in a partly filled 4d or 5d shell.", "The remaining notes are on the crystal's structure and ground state.", "Without a U, r²SCAN can turn an insulating oxide or halide with moments into a metal.", "r²SCAN can give a metal moments that are too large, or that the real one lacks, and can choose the wrong order."], "caution": "The crystal's structure or ground state is in some doubt; see the notes after the results.", "values": {"band_gap_eV": 0.0, "gap_of_one_spin_eV": 2.96, "sizes_of_the_largest_moments_within_atomic_spheres_μB": {"Ag": 0.2, "F": 0.1}}, "structure": {"cell": {"a": 12.58, "c": 6.51}, "sites": [["Ag", "3a", 0, 0, 0], ["Ag", "18f", -0.0044, 0.4281, 0.1776], ["Rh", "3b", 0, 0, 0.5], ["F", "18f", 0.0116, 0.1293, 0.6831], ["F", "18f", 0.0477, 0.4284, 0.78]], "relaxed_in": "r²SCAN", "starting_structure": "a calculated one from the Alexandria database"}, "ground_state": {"method": "r²SCAN", "program": "dft", "energy_above_hull_meV_per_atom": 70, "band_gap_eV": 0.0, "magnetic_order": "ferromagnetic"}, "notes_on_the_results": {"notes": ["It is a half-metal in HSE06: the majority spin has a gap of 2.96 eV, with the Fermi level about 0.5 eV above the gap's lower edge.", "In r²SCAN it is a half-metal too.", "The remaining notes are on the crystal's structure and ground state.", "The Rh ions lie on a symmetry axis and, by a rough count from the net moment, may have their d level partly filled, and no run started from a Jahn–Teller distortion that alternates from ion to ion. So r²SCAN could have missed a gap that needs such a distortion, or an order of the orbitals or charges."]}, "run_times": {"this_property": ["HSE06 single point with band energies (20 atoms, 4×4×4 k-mesh, bands at 8 k-points, spin-polarised): 2.8 min on 16 vCPUs (AMD EPYC).", "PBEsol+U single point (20 atoms, 3×3×3 k-mesh, spin-polarised): 12 s on 4 vCPUs (AMD EPYC).", "HSE06 single point (20 atoms, 4×4×4 k-mesh, spin-polarised): 90 s on 16 vCPUs (AMD EPYC).", "Together these used 70 vCPU-minutes."]}}